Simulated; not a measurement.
{"formula": "LiAgMgCl4", "space_group": "Imma", "property": "band gap", "method": {"name": "HSE06, without phonons or spin–orbit coupling, but for the values that name the coupling", "program": "dft"}, "values": {"band_gap_eV": 4.8, "gap_type": "direct", "valence_top_at": "Γ", "conduction_bottom_at": "Γ", "least_direct_gap_eV": 4.8, "band_gap_with_spin_orbit_eV": 4.74}, "structure": {"cell": {"a": 7.432, "b": 7.604, "c": 10.914}, "sites": [["Li", "4c", 0.25, 0.25, 0.25], ["Ag", "4e", 0, 0.25, 0.6459], ["Mg", "4a", 0, 0, 0], ["Cl", "8h", 0, 0.0265, 0.2261], ["Cl", "8i", 0.2281, 0.25, 0.0041]], "relaxed_in": "r²SCAN", "starting_structure": "a calculated one from the Alexandria database"}, "ground_state": {"method": "r²SCAN", "program": "dft", "energy_above_hull_meV_per_atom": 14, "band_gap_eV": 3.86, "magnetic_order": "none"}, "notes_on_the_results": {"notes": ["The gap with spin–orbit coupling is HSE06's, less the 0.06 eV that the coupling takes from the gap in r²SCAN on this structure."], "on_the_method": {"known_error": "In our tests on ten ionic halides to which it gave 4 to 6 eV, HSE06 was 1.1 to 2.6 eV narrower than the measured band gap."}}, "run_times": {"this_property": ["HSE06 single point with band energies (14 atoms, 16 k-points, bands at 3 k-points): 12 s on 16 vCPUs (Intel Xeon).", "r²SCAN+SOC single point with band energies (14 atoms, 3×3×3 k-mesh, with a search for the band edges over many further k-points): 19 s on 16 vCPUs (Intel Xeon).", "Together these used 8.3 vCPU-minutes.", "Of these, the runs added for a study of the band edges with spin–orbit coupling (methods run: r²SCAN+SOC) used 5.1 vCPU-minutes.", "A calculation may also rest on runs that weren't added for it."]}}